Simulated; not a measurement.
{"formula": "CsInSb", "space_group": "C2/m", "property": "refractive index and optical absorption", "method": {"name": "r²SCAN+rVV10 by independent particles, moved to HSE06's gap, without excitons, local fields, phonons or spin–orbit coupling", "program": "dft", "known_error": "In our tests on 54 crystals with direct gaps over 1.2 eV, it missed the refractive index measured below the gap by 3% on average, while Abbe numbers were about a quarter too high, and absorption near the edge was often only half the measured."}, "notes": ["If p, d or f levels of Sb form a band edge, spin–orbit coupling mixes them, which can shrink the spread between polarisations.", "Coordinates of k are in the reciprocal axes of the conventional cell."], "caution": "Some of these results are doubtful; see the notes after them.", "values": {"refractive_index_at_long_wavelengths": 3.36, "electronic_permittivity": 11.3, "refractive_index_at_589_nm": 3.73, "refractive_index_at_589_nm_by_polarisation": {"nearly perpendicular to the bc plane": 3.23, "at 7° from c": 3.97, "along b": 4.09}, "birefringence_at_long_wavelengths": 0.647, "birefringence_at_589_nm": 0.857, "abbe_number": null, "onset_of_direct_absorption_at_1_per_μm_eV": 0.84, "onset_above_band_gap_eV": 0.27, "onset_of_direct_absorption_at_10_per_μm_eV": 1.63, "direct_absorption_at_589_nm_per_μm": 23, "efficiency_of_an_ideal_solar_cell_0.5_μm_thick_by_direct_absorption_percent": 14.4}, "structure": {"cell": {"a": 12.305, "b": 4.667, "c": 9.224, "beta": 122.09}, "sites": [["Cs", "4i", 0.0683, 0, 0.3566], ["In", "4i", 0.3635, 0, 0.9588], ["Sb", "4i", 0.2947, 0, 0.2214]], "relaxed_in": "r²SCAN+rVV10", "starting_structure": "a guess, made by putting other elements into another crystal's structure, and relaxing or resizing it with learned potentials"}, "ground_state": {"method": "r²SCAN+rVV10", "program": "dft", "energy_above_hull_meV_per_atom": 0, "magnetic_order": "none"}, "notes_on_the_results": {"notes": ["Every transition is moved up by 0.19 eV, which makes the least direct gap 0.80 eV, as in HSE06. The band gap in HSE06 is 0.58 eV, and without phonons nothing is absorbed between the two.", "The transition across r²SCAN+rVV10's least direct gap, at a point near k = (0.73, 0, −0.23), is allowed: its Kane energy 2|p|²/m is 1.52 eV, as a mean over polarisations.", "Some polarisation reaches 1 per μm at 0.80 eV, and at 1.32 eV all of them do, a spread of 0.52 eV. The first polarisation lies nearly perpendicular to the bc plane and the last along c, 87° apart.", "Up to 8 eV, the mean ε₂, smoothed by 0.1 eV, has a peak of 16 at 3.1 eV.", "Light of 589 nm lies above the direct gap, so the index there is the real part of a complex one, which we haven't tested and which can change fast with the wavelength. The mean index doesn't rise from 656 nm to 486, where it is 4.09 and 3.86, so it has no Abbe number.", "Sunlight (AM1.5G) offers 63.5 mA/cm² above the band gap of 0.58 eV, of which a film 500 nm thick on a mirror, with no reflection at its front, absorbs 51.5 by direct transitions. With only the radiative loss of a perfect absorber with that gap, a film's efficiency would be 14.4%.", "Spin–orbit coupling, which is left out, narrows the least direct gap by 0.08 eV, and may move the onsets by as much.", "The onsets share the error of HSE06's gap. In our tests on 27 semiconductors to which it gave under 1 eV, HSE06 missed the measured gap by 0.2 eV on average.", "The remaining notes are on the crystal's structure and ground state.", "Learned potentials relaxed some other structures of this formula and put them higher, and DFT didn't calculate them, so one may still be lower.", "In r²SCAN+rVV10, a gap as narrow as this crystal's is often half the real one, or less."]}, "run_times": {"this_property": ["HSE06 single point with band energies (6 atoms, 81 k-points, bands at 9 k-points): 13 s on 16 vCPUs (AMD EPYC).", "r²SCAN+rVV10 single point with independent-particle optics (6 atoms, 180 k-points, 90-point k-mesh for the optics, 76 bands, k·p interpolation between the k-points): 45 s on 4 vCPUs (AMD EPYC).", "r²SCAN+rVV10 single point with independent-particle optics (6 atoms, 180 k-points, 1 k-point for the optics, 11 empty bands): 28 s on 4 vCPUs (AMD EPYC).", "Together these used 8.3 vCPU-minutes."]}}